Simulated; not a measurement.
{"formula": "Rb2BrF7", "space_group": "C2/c", "property": "band gap", "method": {"name": "HSE06, without phonons or spin–orbit coupling, but for the values that name the coupling", "program": "dft"}, "notes": ["The change that spin–orbit coupling makes to the gap is from HSE06 made self-consistent with it.", "Coordinates of k are in the reciprocal axes of the conventional cell."], "values": {"band_gap_eV": 5.06, "gap_type": "direct", "valence_top_at": "zone-boundary point k = (0.5, 0.5, 0)", "conduction_bottom_at": "zone-boundary point k = (0.5, 0.5, 0)", "least_direct_gap_eV": 5.06, "band_gap_with_spin_orbit_eV": 4.92, "least_direct_gap_with_spin_orbit_eV": 4.92}, "structure": {"cell": {"a": 14.309, "b": 6.459, "c": 10.108, "beta": 134.48}, "sites": [["Rb", "8f", 0.1581, 0.1767, 0.2437], ["Br", "4e", 0, 0.7093, 0.25], ["F", "4e", 0, 0.4134, 0.25], ["F", "8f", 0.0802, 0.0267, 0.9172], ["F", "8f", 0.0902, 0.3092, 0.6766], ["F", "8f", 0.1612, 0.3736, 0.9953]], "relaxed_in": "r²SCAN", "starting_structure": "a calculated one from the Alexandria database"}, "ground_state": {"method": "r²SCAN", "program": "dft", "energy_above_hull_meV_per_atom": 43, "band_gap_eV": 4.01, "magnetic_order": "none"}, "notes_on_the_results": {"on_the_method": {"known_error": "In our tests on ten ionic halides to which it gave 4 to 6 eV, HSE06 was 1.1 to 2.6 eV narrower than the measured band gap."}}, "run_times": {"this_property": ["HSE06 single point with band energies, 2 runs (20 atoms): 23 s (18 k-points, bands at 6 k-points) and 34 s (16 k-points, bands at 5 k-points) on 16 vCPUs (Intel Xeon).", "r²SCAN+SOC single point with band energies (20 atoms, 24 k-points, with a search for the band edges over many further k-points): 20 s on 16 vCPUs (Intel Xeon).", "HSE06+SOC single point with band energies (20 atoms, 16 k-points, bands at 3 k-points): 71 s on 32 vCPUs (Intel Xeon).", "Together these used 58 vCPU-minutes."]}}